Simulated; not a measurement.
{"formula": "Sr2GdWO6", "space_group": "C2/m", "property": "altermagnetism and spin splitting", "method": {"name": "r²SCAN+U (U = 3 eV on W)", "program": "dft", "known_error": "Its classing of a given order agreed with a second analysis for all 137 antiferromagnets in our tests, so it is as sure as the calculated order and structure."}, "notes": ["These values belong to the calculated collinear order, which may well not be the real one, and another order would have others.", "The values leave out spin–orbit coupling.", "The remaining notes are on the crystal's structure and ground state.", "The gap in r²SCAN+U may be too narrow, but a U on Mo or W can also open a gap in a crystal that is really a metal.", "The magnetic orders were compared without spin–orbit coupling, which is strong on W, and can change which is lowest.", "r²SCAN+U can choose the wrong magnetic order, or give one to a crystal that really has none."], "caution": "The crystal's structure or ground state is in some doubt; see the notes after the results.", "structure": {"cell": {"a": 10.021, "b": 5.911, "c": 5.926, "beta": 125.43}, "sites": [["Sr", "4i", 0.2471, 0, 0.7288], ["Gd", "2a", 0, 0, 0], ["W", "2d", 0, 0.5, 0.5], ["O", "4i", 0.275, 0, 0.1829], ["O", "8j", 0.0527, 0.2619, 0.3187]], "relaxed_in": "r²SCAN+U (U = 3 eV on W)", "starting_structure": "a calculated one from the Alexandria database"}, "values": {"is_altermagnet": false, "largest_spin_moment_within_a_sphere_μB": 6.83}, "ground_state": {"method": "r²SCAN+U", "program": "dft", "energy_above_hull_meV_per_atom": 32, "magnetic_order": "antiferromagnetic"}, "notes_on_the_results": {"notes": ["In the calculated order, W spins are opposed in half of the W–W pairs at 5.82 Å and in half at 5.88 Å. In the calculated order, Gd spins are opposed in half of the Gd–Gd pairs at 5.82 Å and in half at 5.88 Å. The real crystal's pattern can be another.", "It isn't an altermagnet, since a translation takes one spin's atoms to the other's, which makes the two spins' bands the same at every k-point. None of the orders that were searched is one.", "The remaining notes are on the crystal's structure and ground state.", "The lowest calculated mixture of competing phases rests on the fitted energy of W, with which that metal's compounds are usually off by 0.1 eV for each of its atoms, and seldom by over 0.3. Alloys and other metal-rich compounds of W are left out in r²SCAN+U, and one of them might lower the mixture."]}}